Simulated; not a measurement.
{"formula": "FePt2Cu2", "space_group": "C2/m", "property": "magnetic ground state among collinear orders", "method": {"name": "r²SCAN", "program": "dft", "known_error": "On metals of V to Ni other than oxides and halides in our tests, it told rightly whether a magnet has a net moment or is an antiferromagnet in 82 of 96, made strong magnets' net moments 14% too large on average, and gave moments to 13 of 22 that have no magnetic order. Its competing phases and elements may have used any of our builds. Put on one zero, their energies agreed within 0.13 meV per atom in nine of ten, but about one magnetic run in fifty ended in another state."}, "notes": ["The moments are spins alone, and a site's is that within a sphere whose radius is about 0.4 of its atom's shortest bond.", "The values with spin–orbit coupling rest on a further run, with no atom moved and the spins started along c. All the others leave it out.", "Moments that are too large can reverse the polarisation's sign, as they do in iron.", "r²SCAN puts the magnetic metals Cr, Fe and Co too low in energy beside many of their compounds, so one that has been made can seem unstable, most of all where that element is among its competing phases.", "In our tests r²SCAN made most magnetic metals' net moments too large, a few by over half. A weak moment can be several times too large, and even a large one may not be real."], "caution": "Some of these results are doubtful; see the notes after them.", "structure": {"cell": {"a": 8.207, "b": 3.799, "c": 5.77, "beta": 132.18}, "sites": [["Fe", "2a", 0, 0, 0], ["Pt", "4i", 0.407, 0, 0.197], ["Cu", "4i", 0.1942, 0, 0.589]], "relaxed_in": "r²SCAN", "starting_structure": "a calculated one from the Alexandria database"}, "values": {"magnetic_order": "ferromagnetic", "kind_of_order_is_decided_in_this_method": true, "net_moment_μB_per_formula_unit": 3.78, "magnetisation_T": 0.66, "site_moments_μB": {"Fe": 3.35, "Pt": 0.26, "Cu": 0.03}, "spin_polarisation_at_fermi_level_percent": -25, "with_spin_orbit": {"sizes_of_spin_moments_μB": {"Fe": 3.34, "Pt": 0.24}, "net_spin_moment_μB_per_formula_unit": 3.73}, "without_it_on_the_same_k_points": {"sizes_of_spin_moments_μB": {"Fe": 3.35, "Pt": 0.25}, "net_spin_moment_μB_per_formula_unit": 3.76}, "list_of_orders": [{"order": "parallel spins", "energy_meV_per_magnetic_atom": 0}, {"order": "spins opposed in none of the Fe–Fe pairs at 3.81 Å, half at 4.52 Å, none at 4.68 Å and half at 6.08 Å", "energy_meV_per_magnetic_atom": 75}, {"order": "spins opposed in none of the Fe–Fe pairs at 3.81 Å, all at 4.52 Å, none at 4.68 Å and all at 6.08 Å", "energy_meV_per_magnetic_atom": 108}, {"order": "spins opposed in none of the Fe–Fe pairs at 3.81 Å, none at 4.52 Å, all at 4.68 Å and all at 6.08 Å", "energy_meV_per_magnetic_atom": 117}, {"order": "spins opposed in all of the Fe–Fe pairs at 3.81 Å, half at 4.52 Å, half at 4.68 Å and none at 6.08 Å", "energy_meV_per_magnetic_atom": 149}]}, "ground_state": {"method": "r²SCAN", "program": "dft", "energy_above_hull_meV_per_atom": 70}, "notes_on_the_results": {"notes": ["By their coarse meshes of k-points, the list's energies can be several meV off.", "The polarisation is averaged over about 0.1 eV, and is negative since it favours the minority spin.", "This is the lowest state found from nine collinear starts. The list's distances and energies, per Fe, are from rougher runs with fewer k-points, on the structure relaxed from parallel spins. With the two compared states relaxed and with the full k-points, the best other state of short period (spins opposed in none of the pairs at 3.81 Å, all at 4.52 Å, none at 4.68 Å and all at 6.08 Å) lies 102 meV per Fe higher. An order that turns over less often, as with two layers up and two down, or unevenly, as with one spin in four, lies closer to parallel spins, at +75 meV per Fe in the rougher runs, but isn't counted as the best other state. The list leaves out further states, from +141 up."]}}